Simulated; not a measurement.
{"formula": "Ni5GaB", "space_group": "P4/mmm", "property": "magnetic ground state among collinear orders", "method": {"name": "r²SCAN", "program": "dft", "known_error": "On metals of V to Ni other than oxides and halides in our tests, it told rightly whether a magnet has a net moment or is an antiferromagnet in 82 of 96, made strong magnets' net moments 14% too large on average, and gave moments to 13 of 22 that have no magnetic order. Its competing phases and elements may have used any of our builds. Put on one zero, their energies agreed within 0.13 meV per atom in nine of ten, but about one magnetic run in fifty ended in another state."}, "notes": ["The moments are spins alone, and a site's is that within a sphere whose radius is about 0.4 of its atom's shortest bond.", "A label such as Ni1 counts that element's sites, in the structure's order.", "Moments that are too large can reverse the polarisation's sign, as they do in iron.", "In our tests r²SCAN made most magnetic metals' net moments too large, a few by over half. A weak moment can be several times too large, and even a large one may not be real."], "caution": "Some of these results are doubtful; see the notes after them.", "values": {"magnetic_order": "ferromagnetic", "kind_of_order_is_decided_in_this_method": true, "net_moment_μB_per_formula_unit": 1.24, "magnetisation_T": 0.2, "site_moments_μB": {"Ni1": 0.25, "Ni2": 0.28}, "spin_polarisation_at_fermi_level_percent": -55, "list_of_orders": [{"order": "parallel spins", "energy_meV_per_magnetic_atom": 0}, {"order": "no moments", "energy_meV_per_magnetic_atom": 9.2}]}, "structure": {"cell": {"a": 3.463, "c": 6.028}, "sites": [["Ni", "1a", 0, 0, 0], ["Ni", "4i", 0, 0.5, 0.3046], ["Ga", "1c", 0.5, 0.5, 0], ["B", "1b", 0, 0, 0.5]], "relaxed_in": "r²SCAN", "starting_structure": "a calculated one from the Alexandria database"}, "ground_state": {"method": "r²SCAN", "program": "dft", "energy_above_hull_meV_per_atom": 69}, "notes_on_the_results": {"notes": ["By their coarse meshes of k-points, the list's energies can be several meV off.", "The polarisation is averaged over about 0.1 eV, and is negative since it favours the minority spin.", "DFT often gives a metal weak moments that the real one lacks, so this one's may not be real.", "This is the lowest state found from 12 collinear starts. The list's distances and energies, per Ni, are from rougher runs with fewer k-points, on the structure relaxed from parallel spins. With the two compared states relaxed and with the full k-points, the best other state lies 8.7 meV per Ni higher."]}}